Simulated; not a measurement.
{"formula": "Cr(SO4)2Br", "space_group": "C2/m", "property": "electric field gradients and quadrupole couplings", "method": {"name": "r²SCAN+U+rVV10 (U = 1 eV on Cr)", "program": "dft", "known_error": "In our tests on 74 crystals, none a known magnet or with a U, 83 quadrupole couplings lay typically 10% from the measured ones, but small ones can be far off, and in four salts with nearly degenerate d orbitals Fe's Mössbauer splittings were mostly 1.6 to 3 times too large."}, "notes": ["The gradients are for atoms at rest. Vzz is the tensor's principal value of largest size. A coupling is the size of eQVzz/h, for the isotope's tabulated quadrupole moment Q (Stone, IAEA, INDC(NDS)-0833, 2021). A site's number counts its element's sites in the structure's order.", "The gradients are those of the magnetic state, whose order, uneven filling of the orbitals or slight distortion can give a site a gradient or an asymmetry that the structure's symmetry forbids. Where it makes a site's atoms differ, the largest is given. An NQR line leaves out the hyperfine field of that order, which would split it.", "The remaining notes are on the crystal's structure and ground state.", "r²SCAN+U+rVV10 can choose the wrong magnetic order, or give one to a crystal that really has none."], "caution": "Some of these results are doubtful; see the notes after them.", "structure": {"cell": {"a": 7.997, "b": 5.08, "c": 9.331, "beta": 119.21}, "sites": [["Cr", "2a", 0, 0, 0], ["S", "4i", 0.4617, 0, 0.1849], ["Br", "2c", 0, 0, 0.5], ["O", "4i", 0.2643, 0, 0.0446], ["O", "4i", 0.4735, 0, 0.3445], ["O", "8j", 0.0636, 0.2647, 0.1688]], "relaxed_in": "r²SCAN+U+rVV10 (U = 1 eV on Cr)", "starting_structure": "a calculated one from the Alexandria database"}, "values": {"sites": {"Cr": {"Vzz_1e21_V_per_m2": -2.02, "asymmetry": 0.67, "isotope": "53Cr", "quadrupole_coupling_size_MHz": 7.33, "highest_NQR_line_MHz": 3.92}, "S": {"Vzz_1e21_V_per_m2": -3.26, "asymmetry": 0.18, "isotope": "33S", "quadrupole_coupling_size_MHz": 5.47, "highest_NQR_line_MHz": 2.75}, "Br": {"Vzz_1e21_V_per_m2": -71.8, "asymmetry": 0.77, "Vzz_axis": "at 90° to its shortest bond (to O)", "isotope": "79Br", "quadrupole_coupling_size_MHz": 536, "highest_NQR_line_MHz": 293}, "O1": {"Vzz_1e21_V_per_m2": 14.7, "asymmetry": 0.26, "isotope": "17O", "quadrupole_coupling_size_MHz": 9.08, "highest_NQR_line_MHz": 2.69}, "O2": {"Vzz_1e21_V_per_m2": 11.2, "asymmetry": 0.59, "isotope": "17O", "quadrupole_coupling_size_MHz": 6.95, "highest_NQR_line_MHz": 1.97}, "O3": {"Vzz_1e21_V_per_m2": 13.8, "asymmetry": 0.11, "isotope": "17O", "quadrupole_coupling_size_MHz": 8.56, "highest_NQR_line_MHz": 2.56}}}, "ground_state": {"method": "r²SCAN+U+rVV10", "program": "dft", "energy_above_hull_meV_per_atom": 124, "magnetic_order": "antiferromagnetic"}, "notes_on_the_results": {"notes": ["By Löwdin's projections, Br's p orbital along the axis of Vzz holds 1.99 electrons, and the two across it 1.35 each on average. These counts move charge from anions to cations, so they compare only between sites with like neighbours, and to about 0.03 electron. In our tests such counts followed large changes of a gradient, but not always those of about 10%.", "At Cr, S, O1, O2 and O3, a coarser mesh of k-points may change the gradient by up to a quarter, or by 0.04 × 10²¹ V/m² where it is small.", "The remaining notes are on the crystal's structure and ground state.", "The crystal's relaxation moved far from the starting structure.", "Another structure of this formula, one from Alexandria in space group P-1, lies 113 meV per atom below the crystal.", "The electrons with a U may settle in several states, and this is the lowest that a search found in this cell.", "The ground state's Fermi level lies about 0.4 eV below a gap of about 0.4 eV, with 2 holes between them for every 24 atoms.", "The crystal comes out as a metal with its U, which suits insulators: a U favours moments, and an order of charges or orbitals that would open a gap can be missed."]}, "run_times": {"this_property": ["r²SCAN+U+rVV10 single point with electric field gradients, 2 runs (24 atoms, spin-polarised): 74 s (270 k-points) and 2.2 min (588 k-points) on 16 vCPUs (AMD EPYC).", "r²SCAN+U+rVV10 single point (24 atoms, 270 k-points, spin-polarised): 1.8 min on 16 vCPUs (AMD EPYC).", "Together these used 83 vCPU-minutes."]}}